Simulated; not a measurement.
{"title": "Selective deposition: binding and first reactions of Co(CO)₃(NO) [tricarbonyl(nitrosyl)cobalt] on amorphous Si₃N₄ with 4.3 NH₂ and 4.3 NH per nm²", "notation": "A star marks what is bound to the surface. CO is carbonyl and NO is nitrosyl.", "series": [{"series": "Selective deposition: Co(CO)₃(NO) [tricarbonyl(nitrosyl)cobalt] on each surface", "what_changes": "the surface"}, {"series": "Selective deposition: each precursor on amorphous Si₃N₄ with 4.3 NH₂ and 4.3 NH per nm²", "what_changes": "the precursor"}], "method": {"slab": "The slab was cut from a glass that learned NEP potentials quenched from the melt, and that r²SCAN+rVV10 relaxed to zero stress. Its lower part is held, and the cut bonds there are capped with H. The learned PET-MAD-S 1.6 annealed both the glass and the slab's top, and r²SCAN+rVV10 then chose among several forms. For this record DFT relaxed all but the 39 held atoms of the slab's 105 (Si₃₁N₄₆H₂₈), in a periodic cell of 10.73 by 10.87 Å at 87° (1.16 nm²) that is 30 Å high.", "dft": "Plane-wave PAW DFT in our DFT code, with a cutoff of 540 eV (around which the plane waves fade out), the Γ point alone, Gaussian smearing of 0.01 eV and a dipole correction. Each gas is one molecule in a box, at the same cutoff. Structures were converged on r²SCAN+rVV10's own forces, to 0.03 eV/Å unless a doubt says otherwise, by our optimiser, in which a learned potential only chooses the next point. Each energy is then a single point with a search for lower electronic states, magnetic ones included. The values in HSE06-D3(BJ), optB88-vdW, rev-vdW-DF2 and ωB97M-V are such single points on r²SCAN+rVV10's structures, and not those methods' own minima or saddles.", "search_for_poses": "Poses of the whole molecule were proposed by the learned potential PET-MAD-S 1.6.0 and another learned potential, from 240 starts and by brief heating. DFT relaxed 6 of the lowest. The bound state is the lowest that stayed whole, of those and of the reactions' own starts, and a lower one may exist.", "search_for_reactions": "The sorts of reaction were chosen by rule, from the molecule's groups and the face's sites. Each was searched with the potential PET-MAD (PET-MAD-S 1.6, learned from r²SCAN without spin), with D3(BJ) added, from many docked starts at a few sites of each kind and from the lowest poses, by climbing from half-made bonds and by driving them. A second search with a learned potential proposed further paths. DFT followed the likeliest paths of the likeliest sorts, going by their tops and by how firmly their products are held. A product is its own path's, and a lower one may lie at another site. A saddle has a negative curvature in DFT, and was followed down on both sides. No barrier was searched for between the gas, the bound state and a path's own start. A lower path, or another reaction altogether, may exist.", "warnings": "The optimiser's points go through the program's interface for dynamics, which can warn of a trajectory's energy whenever the search jumps to an unrelated structure. A real change of electronic state at a given structure shows against its single point, and is then listed as a doubt.", "states": "All of these are r²SCAN+rVV10's, unless a key names another method. An atom's number is its place in the cell, and a bonded neighbour is any atom within about 1.3 times the sum of the covalent radii, which at a saddle can be a mere contact. Energies count from the surface before the step, with any arriving gas far away. An imaginary wavenumber is from DFT's curvature along a direction that the optimiser's model gave, so its size is a lower limit. Atoms' moments are Hirshfeld's. A slab's gap and edges are those of the whole thin slab at its k-points, surface states and underside included, so they aren't the material's own. Where a molecule has no bound empty level, its LUMO is a state of its box. The dipole is the whole cell's, and is positive where its positive end is on top. Lists of vibrations hold the other atoms still, and so can give a smaller imaginary one. Positions are those of the molecule and the atoms that hold it, with the vacuum along +z."}, "known_errors": ["This method's transition states missed our check against measurements: r²SCAN+rVV10 put 18 of 19, mostly of small molecules on silicon and metals, lower against the gas than experiments do, and was off by 0.38 eV on average (76% of their mean size, or 3.7 decades in a rate at 250 °C), and rev-vdW-DF2 by 0.30 eV (59%). A second check judged r²SCAN+rVV10's mean errors by pass marks that we fixed beforehand. Its measurements are mostly of small molecules, and its desorptions mostly of weakly bound ones, near 200 K. The 55 free-energy barriers to desorption from metals were 22% off, mostly too high, which passes, but is no better than guessing one value for all (rev-vdW-DF2 was 30% off, mostly too low, and misses). Without Au and Ag r²SCAN+rVV10's error is 32%, which would miss. The 31 on bare oxides and graphite were 18% off, which passes (rev-vdW-DF2 was 29% off, and misses). The 20 prefactors of desorption were 1.5 decades off, mostly too high, which only just passes, but is no better than guessing one value for all. The 16 free-energy barriers to a first reaction on metals were 26% off, mostly too low, which misses (rev-vdW-DF2 was 26% off, mostly too low, and misses). The 14 free-energy barriers to a layer's decomposition on metals were 51% off, mostly too high, which misses, and is no better than guessing one value for all (rev-vdW-DF2 was 50% off, and misses). The worst was four times too high, in a perfect layer that left its fragments no free site, and 3 more layers gave no value. The 10 chances that a precursor reacts at a collision were 4.2 decades off, too high in 8, which misses, and is no better than guessing one value for all (rev-vdW-DF2 was 4.0 decades off, too high in 8, and misses). About half of those references are our estimates from the dose that saturates a face, whereas the calculation is for its best site. The 12 chances that H₂ or CH₄ reacts at a collision with a metal were 1.6 decades off, too high in 12, which passes (rev-vdW-DF2 was 1.0 decades off, too high in 10, and passes). The 43 full layers' densities were 27% off, which misses. On metals the outcome was right for 42 of 43 molecules that react on heating, and 18 of 27 that leave whole, which misses. Another 5 of its slowest cases hadn't ended. No rate was checked for a precursor of Mo, Ru or Hf, on a native oxide, or for any precursor on a layer.", "In r²SCAN+rVV10, 39 bound states moved by 0.02 eV on average (1% of the binding), and by 0.2 eV at most. The tops of 34 fastest reactions moved by 0.11 eV (11% of the barrier): four were lower by 0.1 to 0.5 eV, and three were higher, the worst by 0.8 and 1.2 eV. Once a slower reaction's top fell by 0.5 eV, which made it the fastest. Both searches share their potentials and their rules for sites, so they can miss the same path.", "Four cases with cobalt's spin, three of them on its oxide, were repeated in VASP as r²SCAN+rVV10 single points. Of their 14 energies, 12 agree within 0.03 eV (by 1% of their mean size, on average). The other two are 0.4 and 1.1 eV higher in VASP (32% and 24%), which kept another spin in the first, and probably another electronic state in the second. Two repeats on the metal didn't finish.", "Outside the rates, energies are electronic ones, extrapolated to no smearing, with no zero-point, thermal or entropy terms and no spin–orbit coupling. They hold for this slab and coverage, and the slab's size wasn't varied for this case.", "The face is one ideal slab, without steps, defects or impurities other than any that its description names, and it carries one such molecule in each cell.", "These are calculated steps on ideal slabs, and no forecast of whether or where a film grows, even where the methods agree. A rule that we built on such steps called 22 of 50 published cases of selective deposition rightly (44%), where always saying “no selectivity” gets 25.", "The Si₃N₄ slab isn't in its lowest form. The values here count from the slab as it was prepared, unless they say otherwise."], "doubts": ["This is one patch of 1.2 nm² of one glass, whose sites differ from each other and from other patches'. Its top has tetrahedra that share an edge, which may be unusually reactive."], "binding": {"reference": "The binding counts from another form of the surface, 0.02 eV below the prepared one in r²SCAN+rVV10, which was met in this search, so that the surface's own rearrangement isn't taken for binding. “The surface alone” below is that form, whose levels and dipole can differ from the prepared one's.", "value": {"quantity": "adsorption energy, which is negative where it binds. With its sign turned it's the barrier to desorption, if none lies in the way of adsorption", "eV": {"r²SCAN+rVV10": -0.54, "HSE06-D3(BJ)": -0.6, "optB88-vdW": -0.61, "rev-vdW-DF2": -0.42, "ωB97M-V": -0.59}, "agreement": "The slab's 5 methods with dispersion agree on the sign, and span 0.19 eV, or 35% of r²SCAN+rVV10's value."}, "relaxed_poses_above_the_lowest_in_r²SCAN+rVV10_eV": "0.00, 0.01, 0.01, 0.06, 0.07, 0.15. These are the relaxations' own energies, before any search for a lower magnetic state.", "held_by": "no bond or hydrogen bond, going by distances", "shortest_distances_Å": {"its O to the face's H": 2.46}, "states": {"the surface alone": {"bonded_neighbours_Å": {"H98": "N97 1.01", "H102": "N100 1.01"}, "bader_charges_e": {"H98": 0.37, "H102": 0.42}, "gap_eV": {"r²SCAN+rVV10": 3.91, "HSE06-D3(BJ)": 4.6}, "band_edges_from_the_vacuum_eV": {"r²SCAN+rVV10": {"highest_filled": -4.76, "lowest_empty": -0.85}, "HSE06-D3(BJ)": {"highest_filled": -5.39, "lowest_empty": -0.78}}, "dipole_e_Å": 0.33}, "the free molecule": {"bonded_neighbours_Å": {"Co106": "N113 1.64, C107 1.78, C111 1.78, C109 1.78", "N113": "O114 1.15, Co106 1.64", "O114": "N113 1.15"}, "bader_charges_e": {"Co106": 0.78, "N113": 0.13, "O114": -0.41}, "homo_lumo_gap_eV": {"r²SCAN+rVV10": 3.35, "HSE06-D3(BJ)": 4.33}}, "the bound molecule": {"bonded_neighbours_Å": {"H98": "N97 1.01", "H102": "N100 1.01", "Co106": "N113 1.64, C107 1.78, C111 1.79, C109 1.79", "N113": "O114 1.15, Co106 1.64", "O114": "N113 1.15"}, "bader_charges_e": {"H98": 0.38, "H102": 0.41, "Co106": 0.78, "N113": 0.13, "O114": -0.42, "sum over the atoms from the gas": -0.03}, "gap_eV": {"r²SCAN+rVV10": 1.78, "HSE06-D3(BJ)": 3.09}, "dipole_e_Å": 0.19}}, "vibrations": {"method": "r²SCAN+rVV10, harmonic, with imaginary wavenumbers written as negative", "moving_atoms": "C3CoNO4", "zero_point_energy_less_the_reactants_eV": 0.02, "wavenumbers_per_cm": [2134, 2073, 2065, 1896, 660, 623, 618, 541, 533, 525, 502, 500, 452, 343, 323, 320, 106, 103, 88, 85, 76, 61, 44, 39, 29, 24, 19]}, "positions_Å": "N97 0.67 -6.04 14.00; H98 1.52 -6.09 14.54; N100 6.40 -3.42 14.01; H102 5.68 -2.76 14.25; Co106 3.42 -2.31 16.38; C107 4.14 -2.63 17.97; O108 4.62 -2.86 18.98; C109 4.31 -0.86 15.85; O110 4.91 0.06 15.56; C111 1.84 -1.60 16.82; O112 0.84 -1.14 17.12; N113 3.41 -3.62 15.38; O114 3.45 -4.57 14.73"}, "notes_on_the_binding": ["In HSE06-D3(BJ) the atoms' moments differ much from r²SCAN+rVV10's in the free molecule and the bound molecule.", "In ωB97M-V the atoms' moments differ much from r²SCAN+rVV10's in the free molecule and the bound molecule."], "reactions": [{"sort": "loss of its CO to the gas", "equation": "Co(CO)₃(NO) → Co(CO)₂(NO)* + CO", "reacting_bonds": {"where_the_path's_search_began": "at an NH₂ bonded to one Si", "bonds_to_form": ["Co106–N100"], "bonds_to_break": ["Co106–C107"]}, "outcome": "One saddle was found on the path.", "reference": "Its energies count from the prepared surface, unlike the binding's. A barrier from the bound molecule, and the rates, take each state from its own form of the surface, and the plain difference of the two states' energies is 0.02 eV larger.", "values": [{"quantity": "barrier, from the bound molecule to the highest saddle", "eV": {"r²SCAN+rVV10": 1.11, "HSE06-D3(BJ)": 0.99, "optB88-vdW": 1.0, "rev-vdW-DF2": 1.03, "ωB97M-V": 0.95}, "agreement": "The slab's 5 methods with dispersion span 0.16 eV, or 14% of r²SCAN+rVV10's value."}, {"quantity": "energy of the highest saddle, from the reactants apart", "eV": {"r²SCAN+rVV10": 0.57, "HSE06-D3(BJ)": 0.39, "optB88-vdW": 0.39, "rev-vdW-DF2": 0.62, "ωB97M-V": 0.37}, "agreement": "The slab's 5 methods with dispersion agree on the sign, and span 0.25 eV, or 44% of r²SCAN+rVV10's value."}, {"quantity": "reaction energy with all the products on the surface, from the reactants apart", "eV": {"r²SCAN+rVV10": 0.06, "HSE06-D3(BJ)": -0.21, "optB88-vdW": -0.1, "rev-vdW-DF2": 0.14, "ωB97M-V": -0.31}, "agreement": "The slab's 5 methods with dispersion disagree on the sign, and span 0.45 eV, about a value near zero."}, {"quantity": "reaction energy with the by-product in the gas, from the reactants apart", "eV": {"r²SCAN+rVV10": 0.29, "HSE06-D3(BJ)": 0.03, "optB88-vdW": 0.17, "rev-vdW-DF2": 0.33, "ωB97M-V": -0.08}, "agreement": "The slab's 5 methods with dispersion disagree on the sign, and span 0.41 eV, or 141% of r²SCAN+rVV10's value."}, {"quantity": "desorption energy of the by-product, which includes the surface's relaxation afterwards, with no barrier searched for", "eV": {"r²SCAN+rVV10": 0.23, "HSE06-D3(BJ)": 0.24, "optB88-vdW": 0.27, "rev-vdW-DF2": 0.19, "ωB97M-V": 0.23}, "agreement": "The slab's 5 methods with dispersion agree on the sign, and span 0.08 eV, or 35% of r²SCAN+rVV10's value."}], "notes": ["In HSE06-D3(BJ) the atoms' moments differ much from r²SCAN+rVV10's in the arriving gas, the path's start, the saddle, the path's end and the surface after the step.", "In ωB97M-V the atoms' moments differ much from r²SCAN+rVV10's in the arriving gas, the path's start, the saddle, the path's end and the surface after the step."], "states": [{"state": "the path's start", "is": "a minimum", "energy_eV": -0.47, "lengths_Å": {"Co106–N100": 4.24, "Co106–C107": 1.79}, "bonded_neighbours_Å": {"N100": "H102 1.01, H101 1.01, Si64 1.71", "Co106": "N113 1.64, C109 1.78, C111 1.78, C107 1.79", "C107": "O108 1.14, Co106 1.79"}, "bader_charges_e": {"N100": -1.61, "Co106": 0.77, "C107": 1.02, "sum over the atoms from the gas": -0.02}, "gap_eV": {"r²SCAN+rVV10": 1.53, "HSE06-D3(BJ)": 2.83}, "dipole_e_Å": 0.29}, {"state": "the saddle", "is": "a saddle", "energy_eV": 0.57, "lengths_Å": {"Co106–N100": 2.23, "Co106–C107": 2.47}, "angles_deg": {"C107–Co106–N100": 79}, "imaginary_wavenumber_per_cm": 164, "bonded_neighbours_Å": {"N100": "H102 1.02, H101 1.02, Si64 1.76, Co106 2.23", "Co106": "N113 1.68, N100 2.23, C111 1.74, C109 1.76", "C107": "O108 1.14"}, "bader_charges_e": {"N100": -1.55, "Co106": 0.83, "C107": 1.11}, "gap_eV": {"r²SCAN+rVV10": 2.07, "HSE06-D3(BJ)": 3.17}, "dipole_e_Å": -0.18}, {"state": "the path's end", "is": "a minimum", "energy_eV": 0.06, "lengths_Å": {"Co106–N100": 2.08, "Co106–C107": 3.85}, "bonded_neighbours_Å": {"N100": "H102 1.02, H101 1.02, Si64 1.78, Co106 2.08", "Co106": "N113 1.63, N100 2.08, C111 1.75, C109 1.77", "C107": "O108 1.13"}, "bader_charges_e": {"N100": -1.51, "Co106": 0.81, "C107": 1.21}, "gap_eV": {"r²SCAN+rVV10": 2.72, "HSE06-D3(BJ)": 3.82}, "dipole_e_Å": -0.27}, {"state": "the surface after the step", "is": "a minimum", "lengths_Å": {"Co106–N100": 2.08}, "bonded_neighbours_Å": {"N100": "H102 1.02, H101 1.02, Si64 1.77, Co106 2.08", "Co106": "N113 1.63, N100 2.08, C111 1.75, C109 1.76"}, "bader_charges_e": {"N100": -1.51, "Co106": 0.81}, "gap_eV": {"r²SCAN+rVV10": 2.73, "HSE06-D3(BJ)": 3.85}, "band_edges_from_the_vacuum_eV": {"r²SCAN+rVV10": {"highest_filled": -5.69, "lowest_empty": -2.96}, "HSE06-D3(BJ)": {"highest_filled": -6.08, "lowest_empty": -2.24}}, "dipole_e_Å": -0.28}, {"state": "the leaving gas", "is": "a molecule of CO", "bonded_neighbours_Å": {"C107": "O108 1.13"}, "bader_charges_e": {"C107": 1.21}, "homo_lumo_gap_eV": {"r²SCAN+rVV10": 7.82, "HSE06-D3(BJ)": 9.19}}], "vibrations_at_its_top": {"method": "r²SCAN+rVV10, harmonic, with imaginary wavenumbers written as negative", "moving_atoms": "C3H2CoN2O4", "zero_point_energy_less_the_reactants_eV": -0.02, "wavenumbers_per_cm": [3533, 3432, 2102, 2063, 1998, 1730, 1593, 954, 841, 671, 626, 569, 545, 539, 523, 519, 500, 393, 368, 343, 290, 289, 229, 176, 117, 105, 98, 92, 80, 71, 58, 53, 39, 37, 28, -170]}, "positions_Å": {"the saddle": "Si64 7.92 7.49 12.54; N100 7.04 7.47 14.07; H101 6.18 8.01 14.09; H102 6.80 6.52 14.34; Co106 8.17 8.29 15.81; C107 6.29 9.88 15.67; O108 6.04 10.89 16.14; C109 7.53 8.03 17.43; O110 7.30 7.90 18.54; C111 9.03 9.80 15.85; O112 9.63 10.77 16.02; N113 9.39 7.14 15.68; O114 10.41 6.82 16.15", "the surface after the step": "Si64 7.93 7.48 12.53; N100 7.03 7.45 14.05; H101 6.28 8.14 14.12; H102 6.57 6.54 14.16; Co106 8.25 7.66 15.72; C109 7.07 7.66 17.03; O110 6.39 7.68 17.96; C111 8.75 9.34 15.67; O112 9.11 10.43 15.73; N113 9.44 6.56 15.86; O114 10.34 5.87 16.13"}}], "rates": {"about": "Rates are by transition-state theory, from each named method's energies on r²SCAN+rVV10's structures, with a value for each temperature. The spread is the range of the methods' logarithms. rev-vdW-DF2 and optB88-vdW are close kin, so their agreement shows little. Gases are ideal, with their translation, rigid rotation, symmetry number and spin. Calculated vibrations are r²SCAN+rVV10's harmonic ones, of the whole molecule and of the surface's light atoms that it engages. A small imaginary one counts as real, and any under 50 cm⁻¹ is raised to that. Every site is taken to cover 0.2 nm², to match the calculated one, to ignore its neighbours and to trap each molecule that strikes it while it's empty. Desorption follows from that by detailed balance. “At once” marks a constant over kT/h, about 10¹³ s⁻¹, where this theory fails and no spread is given. A reaction's rate is how fast an unreacted site is converted for good, if that were its only reaction. A product can fall back until its by-product leaves, or until a further step uses it up, which is assumed to take a second. Only the time that a site spends unreacted is counted, so a rate can exceed that step's. The rate includes the wait for a molecule, so it can't exceed the collisions, and methods that all reach that limit may still differ on the barrier. Tunnelling, other conformers and a weakly bound molecule's free gliding are left out, so the spread isn't the whole error. These are single steps on an ideal face, and not rates of growth.", "celsius": [150, 250, 350, 450], "gas_pressure_Pa": 10, "log10_collisions_with_a_site_per_second": [4.3, 4.2, 4.2, 4.2], "the_whole_molecule": {"vibrations": "calculated", "entropy_of_adsorption_J_per_mol_K_at_250_C_and_1_bar": -169, "desorption": {"log10_prefactor_per_second_at_250_C": 16.8, "arrhenius_activation_energy_eV_at_250_C": {"r²SCAN+rVV10": 0.43, "optB88-vdW": 0.5, "HSE06-D3(BJ)": 0.49, "ωB97M-V": 0.48}, "log10_rate_constant_per_second": {"r²SCAN+rVV10": [11.7, 12.7, "at once", "at once"], "rev-vdW-DF2": ["at once", "at once", "at once", "at once"], "optB88-vdW": [10.9, 12.0, 12.8, "at once"], "HSE06-D3(BJ)": [11.0, 12.1, 12.9, "at once"], "ωB97M-V": [11.1, 12.2, 13.0, "at once"]}}, "log10_share_of_sites_taken_if_it_did_not_react": {"r²SCAN+rVV10": [-7.4, -8.4, -9.1, -9.6], "rev-vdW-DF2": [-8.9, -9.6, -10.1, -10.5], "optB88-vdW": [-6.6, -7.8, -8.6, -9.1], "HSE06-D3(BJ)": [-6.7, -7.9, -8.7, -9.2], "ωB97M-V": [-6.8, -8.0, -8.8, -9.3], "spread": [2.3, 1.8, 1.5, 1.4]}}, "reactions": [{"equation": "Co(CO)₃(NO) → Co(CO)₂(NO)* + CO", "vibrations": "calculated", "over_its_transition_state_from_the_bound_molecule": {"log10_prefactor_per_second_at_250_C": 12.8, "arrhenius_activation_energy_eV_at_250_C": {"r²SCAN+rVV10": 1.09, "rev-vdW-DF2": 1.01, "optB88-vdW": 0.98, "HSE06-D3(BJ)": 0.97, "ωB97M-V": 0.93}, "log10_rate_constant_per_second": {"r²SCAN+rVV10": [-0.2, 2.3, 4.0, 5.2], "rev-vdW-DF2": [0.8, 3.1, 4.6, 5.8], "optB88-vdW": [1.1, 3.4, 4.9, 6.0], "HSE06-D3(BJ)": [1.3, 3.5, 5.0, 6.1], "ωB97M-V": [1.7, 3.8, 5.3, 6.3], "spread": [1.9, 1.5, 1.3, 1.1]}}, "log10_reverse_rate_constant_per_second": {"r²SCAN+rVV10": [5.9, 7.0, 7.8, 8.3], "rev-vdW-DF2": [6.3, 7.3, 8.0, 8.5], "optB88-vdW": [6.1, 7.2, 7.9, 8.5], "HSE06-D3(BJ)": [4.9, 6.2, 7.1, 7.7], "ωB97M-V": [3.9, 5.4, 6.4, 7.2], "spread": [2.4, 1.9, 1.6, 1.3]}, "desorption_of_its_by_product": {"log10_prefactor_per_second_at_250_C": 13.9, "arrhenius_activation_energy_eV_at_250_C": {"r²SCAN+rVV10": 0.14, "rev-vdW-DF2": 0.11, "optB88-vdW": 0.18, "HSE06-D3(BJ)": 0.15, "ωB97M-V": 0.14}, "log10_rate_constant_per_second": {"r²SCAN+rVV10": [12.2, 12.6, 12.8, 12.9], "rev-vdW-DF2": [12.6, 12.9, 13.0, 13.1], "optB88-vdW": [11.7, 12.2, 12.4, 12.6], "HSE06-D3(BJ)": [12.1, 12.4, 12.7, 12.8], "ωB97M-V": [12.2, 12.5, 12.8, 12.9], "spread": [0.9, 0.7, 0.6, 0.5]}}, "log10_chance_that_a_colliding_molecule_reacts_before_it_leaves": {"r²SCAN+rVV10": [-11.8, -10.4, -9.3, -8.5], "rev-vdW-DF2": [-12.4, -10.8, -9.7, -8.9], "optB88-vdW": [-9.7, -8.6, -7.9, -7.3], "HSE06-D3(BJ)": [-9.7, -8.6, -7.9, -7.3], "ωB97M-V": [-9.4, -8.4, -7.7, -7.1], "spread": [3.0, 2.4, 2.0, 1.8]}, "log10_rate_per_site_per_second": {"r²SCAN+rVV10": [-7.5, -6.1, -5.1, -4.4], "rev-vdW-DF2": [-8.1, -6.6, -5.5, -4.7], "optB88-vdW": [-5.4, -4.4, -3.7, -3.1], "HSE06-D3(BJ)": [-5.4, -4.4, -3.6, -3.1], "ωB97M-V": [-5.1, -4.2, -3.5, -3.0], "spread": [3.0, 2.4, 2.0, 1.7]}}]}, "run_times": ["placing of the adsorbate's starts, by geometry alone: 4 s on 4 vCPUs (AMD EPYC).", "relaxations with a learned potential, and not DFT, 2 runs (114 atoms): 2 to 41 s each on one shared H100.", "anneals by molecular dynamics, and relaxations with a learned potential, and not DFT, 2 runs (112 to 114 atoms): 25 to 58 s each on one shared H100.", "search for poses with the learned potential PET-MAD-S 1.6.0 and D3 (114 atoms): 1,942 s on 16 vCPUs (AMD EPYC).", "r²SCAN+rVV10 relaxation in our DFT code, with the learned potential PET-MAD choosing the steps, 10 runs (105 to 114 atoms): 33 to 290 s each on 16 vCPUs (AMD EPYC, Intel Xeon).", "r²SCAN+rVV10 single point in our DFT code, with a search for lower electronic states, 8 runs (105 to 114 atoms): 37 to 345 s each on 16 vCPUs (AMD EPYC, Intel Xeon).", "r²SCAN+rVV10 relaxation of a molecule in our DFT code, with the learned potential PET-MAD choosing the steps, 2 runs (2 to 9 atoms): 33 to 257 s each on 8 vCPUs (Intel Xeon).", "r²SCAN+rVV10 single point of a molecule in our DFT code, with a search for lower electronic states, 2 runs (2 to 9 atoms): 38 to 54 s each on 8 vCPUs (AMD EPYC, Intel Xeon).", "search for the step's paths with the learned potential PET-MAD and D3(BJ) (114 atoms): 6,717 s on 16 vCPUs (AMD EPYC).", "first guesses at the step's saddles with the learned potential PET-MAD and D3(BJ) (114 atoms): 667 s on 16 vCPUs (AMD EPYC).", "searches for saddles and their ends with a learned potential, and not DFT, 3 runs (114 atoms): 45 to 190 s each on one shared H100.", "turning groups about their bonds, with no energies: 2 s on 4 vCPUs (Intel Xeon).", "checks of the proposed structures with the learned potential PET-MAD and D3(BJ) (114 atoms): 168 s on 8 vCPUs (Intel Xeon).", "r²SCAN+rVV10 search for saddles and their ends in our DFT code, with the learned potential PET-MAD choosing the steps (114 atoms): 5,530 s on 32 vCPUs (Intel Xeon).", "rev-vdW-DF2 single point of a molecule in our DFT code, with a search for lower electronic states, 2 runs (2 to 9 atoms): 29 to 37 s each on 8 vCPUs (AMD EPYC, Intel Xeon).", "optB88-vdW single point of a molecule in our DFT code, with a search for lower electronic states, 2 runs (2 to 9 atoms): 12 to 37 s each on 8 vCPUs (AMD EPYC).", "HSE06-D3(BJ) single point of a molecule in our DFT code, with a search for lower electronic states (9 atoms): 78 s on 16 vCPUs (AMD EPYC).", "ωB97M-V single point of a molecule in our DFT code, with a search for lower electronic states (9 atoms): 125 s on 16 vCPUs (AMD EPYC).", "HSE06-D3(BJ) single point of a molecule in our DFT code, with a search for lower electronic states (2 atoms): 11 s on 8 vCPUs (AMD EPYC).", "ωB97M-V single point of a molecule in our DFT code, with a search for lower electronic states (2 atoms): 29 s on 8 vCPUs (AMD EPYC).", "rev-vdW-DF2 single point in our DFT code, with a search for lower electronic states, 3 runs (105 to 114 atoms): 24 to 87 s each on 16 vCPUs (AMD EPYC).", "optB88-vdW single point in our DFT code, with a search for lower electronic states, 3 runs (105 to 114 atoms): 25 to 138 s each on 16 vCPUs (AMD EPYC).", "HSE06-D3(BJ) single point in our DFT code, with a search for lower electronic states (105 atoms): 17 s on one H200.", "ωB97M-V single point in our DFT code, with a search for lower electronic states (105 atoms): 24 s on one H200.", "rev-vdW-DF2 single points on 4 structures in our DFT code, with a search for lower electronic states (114 atoms): 300 s on 16 vCPUs (AMD EPYC).", "optB88-vdW single points on 4 structures in our DFT code, with a search for lower electronic states (114 atoms): 757 s on 16 vCPUs (Intel Xeon).", "HSE06-D3(BJ) single points on 4 structures in our DFT code, with a search for lower electronic states (114 atoms): 1,531 s on 16 vCPUs (AMD EPYC).", "ωB97M-V single points on 4 structures in our DFT code, with a search for lower electronic states (114 atoms): 5,395 s on 16 vCPUs (AMD EPYC).", "r²SCAN+rVV10 force constants by finite differences in our DFT code, 5 runs (105 to 114 atoms): 115 to 1,128 s each on 16 vCPUs (AMD EPYC, Intel Xeon).", "r²SCAN+rVV10 force constants by finite differences in our DFT code, 2 runs (2 to 9 atoms): 68 to 260 s each on 8 vCPUs (AMD EPYC, Intel Xeon).", "HSE06-D3(BJ) single point in our DFT code, with a search for lower electronic states, 2 runs (105 to 114 atoms): 238 to 304 s each on 16 vCPUs (AMD EPYC).", "ωB97M-V single point in our DFT code, with a search for lower electronic states, 2 runs (105 to 114 atoms): 630 to 1,088 s each on 16 vCPUs (AMD EPYC)."]}